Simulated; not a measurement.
{"formula": "Zr6WGa2", "space_group": "P-62m", "property": "optical response and colour of a metal", "method": {"name": "r²SCAN", "program": "dft", "known_error": "In our tests on 21 metals, its reflectance near 633 nm missed the measured one by 4 percentage points in the median, but by 19 to 28 in copper, TiN and AuAl₂, and in an earlier test by 38 in VN."}, "notes": ["The spectrum is that of independent particles, without local fields or spin–orbit coupling. The free electrons' damping isn't calculated, but taken as 0.1 eV. The transitions between bands are smeared by 0.1 eV, and their lifetimes, which would smooth peaks and dips, are left out.", "A reflectance is a flat surface's at normal incidence, and the colour is that of its mirror reflection in daylight. They and ε are means over polarisations. The film is free-standing and has that mean ε, and the sunlight is AM1.5G. The sphere is far smaller than the wavelength, and a value for a range is a mean over photon energy.", "The lowest plasmon is taken as the first energy at which ε₁ rises through zero with an ε₂ under 2, or under 5 if that zero is sharp. The strongest peak of energy loss can lie far higher. Over 8 eV ε₁ often grazes zero, so the plasmon can be many eV wide, and another zero could have counted. Its energy hasn't been tested against measurement."], "structure": {"cell": {"a": 7.546, "c": 3.812}, "sites": [["Zr", "3f", 0.403, 0, 0], ["Zr", "3g", 0.7426, 0, 0.5], ["W", "1a", 0, 0, 0], ["Ga", "2d", "1/3", "2/3", 0.5]], "relaxed_in": "r²SCAN", "starting_structure": "a calculated one from the Open Quantum Materials Database"}, "values": {"unscreened_plasma_energy_of_free_electrons_eV": 2.86, "least_unscreened_plasma_energy_over_polarisations_eV": 2.33, "polarisation_of_plasmon_and_onset": "along c", "lowest_plasmon_eV": 16.56, "interband_onset_eV": null, "reflectance_percent": {"450 nm": 50, "550 nm": 54, "633 nm": 54, "650 nm": 54}, "permittivity_at_633_nm": {"ε1": 0.08, "ε2": 21}, "interband_ε2": {"0.5 eV": 104, "0.75 eV": 76, "1 eV": 52, "1.25 eV": 35, "1.5 eV": 25, "2 eV": 21, "3 eV": 14, "5 eV": 9.4}, "colour_CIELAB": {"L*": 78, "a*": 0, "b*": 4, "C*": 4}, "sunlight_absorbed_by_an_opaque_piece_percent": 40, "daylight_through_a_10_nm_film_percent": 24, "width_of_hyperbolic_range_eV": 0.0, "absorption_of_a_small_sphere_in_water_um2_per_um3": {"400 to 700 nm": 15, "700 to 1350 nm": 4.8}, "mean_interband_ε2_from_800_to_2500_nm": 54}, "ground_state": {"method": "r²SCAN", "program": "dft", "energy_above_hull_meV_per_atom": 117, "magnetic_order": "none"}, "notes_on_the_results": {"notes": ["The free electrons' plasma energy is 2.86 eV (2.3 across c and 3.7 along c). The plasmon is given for light polarised along c, where the crystal conducts best. That polarisation's ε₁ first rises through zero at 1.89 eV, but with an ε₂ of 18 that is too damped to count as a plasmon. The lowest zero that is sharp, or has little loss, is the plasmon at 16.56 eV.", "For light polarised along c, the ε₂ of the transitions between bands is already over 1 at 0.3 eV, the lowest energy that is looked at, so no onset is given. A clear window, in which it stays under 1 just above the plasmon, is looked for only where the plasmon lies under 5 eV.", "At 633 nm, depending on the polarisation, it reflects 55% across c and 52% along c, a contrast of 3 points.", "The absorption of a small sphere of it in water has no strong, clear peak between 0.5 and 5 eV, but rises to 56 μm² per μm³ by 5 eV. The sphere's plasmon needs ε₁ near −3.5 and a small ε₂.", "From 2.21 eV to 3.27 eV, ε₁ is negative for one polarisation and positive for another, and that is the widest of several such stretches. But to count as hyperbolic it has to be larger in size than ε₂ in both, and no such range is 0.05 eV wide. Within that stretch it comes nearest at 2.36 eV, where ε is −3.8 + 18i across c and 3.2 + 14i along c."]}, "run_times": {"this_property": ["r²SCAN single point with independent-particle optics (9 atoms, 432 k-points, 146 bands, k·p interpolation between the k-points): 3.0 min on 4 vCPUs (Intel Xeon)."]}}